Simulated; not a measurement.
{"material": "amorphous La₆₂Al₃₈ oxynitride with 14% N", "family": "amorphous high-κ oxides", "design": {"base": "La", "second": "Al", "second_percent": 38, "third": null, "third_percent": 0, "fourth": null, "fourth_percent": 0, "nitrogen": 14}, "nominal_atomic_percent": {"Al": 15.82, "La": 25.81, "N": 8.17, "O": 50.19}, "method": "One cell of this glass, which learned potentials quenched from the melt and DFT then relaxed. One cell's values scatter about the glass's. Springs kept the hot anions from pairing. So fast a quench leaves more disorder than a real glass has, and the composition may really crystallise or unmix. VASP then calculated the cells in r²SCAN+rVV10 at one k-point, without spin. A cell counts as relaxed if no force is over 0.15 eV/Å. A learned potential proposes how the ions follow a strain or a field, and directions in which it slides are pinned. That can leave one cell's modulus a fifth too high. The moduli are Voigt's averages, an upper bound. Neighbours are counted within 1.32 times the cation's usual distance to its three nearest anions, and their means are over the cations. The mean bond length averages each kind of bond's median. The formation energy is from the elements' crystals and molecules, whose runs had their own cutoff and k-meshes, with no correction. The electrons' responses are plain r²SCAN's. The spectrum is of independent electrons on a finer mesh, with the empty bands raised by HSE06's shift. Tauc's line is fitted where α is 30,000 to 200,000 per cm, and no gap is given where it ends well below the cells' lowest transitions. The index is at 633 nm, from ε∞ in a finite field, with that spectrum's dispersion.", "check_against_measurements": {"summary": "Against measurements on dense films and bulk glasses of oxides and oxynitrides, this method's mean error, and its root-mean-square error in a change, were: density 1% low and 5% (45 cases); Young's modulus 18% low and 21% (29 cases); index 1% high and 3% (34 cases); dielectric constant κ 3% low and 37% (76 cases); Tauc gap 13% low and 23% (31 cases, and 1 with no value). Over amorphous materials of all sorts, they were 1% high and 2% for 50 bond lengths, and 1% high and 13% for 53 coordination numbers. No formation energy or thermal conductivity was compared.", "properties": {"density": {"bar": "met", "least_change_taken_as_resolved": "12%"}, "Young's modulus": {"bar": "missed, with an error in a change of 21% (23% among films), against a bar of 11% and 64% for predicting no change", "least_change_taken_as_resolved": "26%"}, "refractive index": {"bar": "missed, with an error in a change of 4.1% among films, against a bar of 3.5% and 19% for predicting no change", "least_change_taken_as_resolved": "7%"}, "dielectric constant κ": {"bar": "missed, with an error in a change of 37% (45% among films), against a bar of 15% and 90% for predicting no change", "least_change_taken_as_resolved": "57%"}, "Tauc gap": {"bar": "missed, with an error in a change of 23%, against a bar of 9% and 39% for predicting no change", "least_change_taken_as_resolved": "26%"}, "mean bond length": {"bar": "missed, with an error in a change of 2.7% among films, against a bar of 2% and 22% for predicting no change", "least_change_taken_as_resolved": "4%"}, "mean coordination number": {"bar": "missed, with an error in a change of 13% (15% among films), against a bar of 10% and 69% for predicting no change", "least_change_taken_as_resolved": "17%"}}}, "known_limit": "In the comparison with measurements, five of nine films with much La or Zr had a calculated κ of 1.6 to 1.8 times the measured one, though two of LaLuO₃ had a third too little. So a rise in κ that comes from adding either may not be real.", "atoms_in_the_cell": {"Al": 16, "La": 26, "N": 8, "O": 51}, "density_g_per_cm3": 5.388, "youngs_modulus_gpa": 97.552, "mean_coordination": 5.643, "mean_bond_length_angstrom": 2.311, "formation_energy_ev_per_atom": -3.25, "static_dielectric_constant": 20.036, "refractive_index": 2.039, "tauc_gap_ev": 3.948, "bulk_modulus_gpa": 84.255, "shear_modulus_gpa": 37.318, "electronic_dielectric_constant": 4.011, "hse06_gap_between_levels_at_gamma_ev": 3.818, "failures": [], "structure_from_the_learned_potential": {"cubic_cell_side_angstrom": 11.514, "positions_angstrom": {"Al": [[10.189, 11.111, 1.751], [2.978, 0.241, 8.885], [5.549, 0.142, 10.269], [9.091, 3.65, 4.173], [1.422, 7.338, 1.12], [6.054, 7.661, 2.098], [5.721, 9.182, 8.278], [0.718, 5.79, 9.972], [5.873, 6.453, 8.208], [7.469, 2.586, 10.392], [2.448, 4.569, 0.564], [7.19, 0.686, 1.358], [1.168, 2.795, 9.522], [9.462, 6.314, 5.41], [10.797, 6.683, 7.542], [6.576, 1.557, 4.038]], "La": [[4.404, 9.371, 5.498], [10.247, 0.628, 9.423], [4.449, 3.716, 9.71], [2.953, 6.041, 7.115], [6.198, 4.321, 5.983], [3.453, 6.773, 3.475], [6.628, 0.711, 7.115], [4.498, 10.483, 1.968], [0.702, 4.279, 4.23], [9.732, 6.655, 1.753], [10.669, 3.125, 0.953], [1.559, 11.484, 0.101], [0.049, 8.432, 4.655], [3.077, 2.07, 6.426], [7.532, 9.142, 11.082], [7.937, 9.443, 3.784], [1.73, 9.501, 7.411], [3.728, 7.808, 10.458], [3.659, 2.514, 2.689], [6.646, 4.116, 1.516], [8.681, 9.145, 7.569], [1.311, 0.029, 3.641], [8.42, 5.732, 9.898], [11.173, 8.673, 10.304], [9.687, 3.642, 7.408], [9.962, 0.38, 5.412]], "N": [[5.801, 1.159, 2.446], [11.277, 6.003, 5.861], [3.594, 11.447, 7.201], [5.576, 8.732, 3.528], [6.689, 7.835, 9.107], [2.801, 0.623, 1.912], [10.698, 5.574, 8.992], [1.791, 4.347, 10.338]], "O": [[7.61, 2.682, 6.754], [1.925, 2.173, 4.41], [9.052, 0.24, 7.448], [2.485, 7.874, 5.664], [6.303, 10.596, 9.132], [2.697, 1.983, 9.056], [10.829, 10.693, 0.167], [9.455, 9.633, 5.49], [2.944, 5.038, 4.716], [8.458, 4.92, 5.203], [1.411, 3.908, 1.848], [4.009, 8.754, 8.234], [5.152, 6.583, 6.568], [11.125, 8.428, 7.826], [5.251, 2.093, 5.15], [6.629, 4.094, 10.735], [1.672, 7.148, 9.227], [7.542, 0.297, 4.824], [0.992, 7.203, 2.81], [4.058, 3.778, 0.683], [8.429, 11.042, 1.884], [6.105, 1.695, 9.659], [8.97, 2.704, 9.539], [9.275, 7.596, 11.068], [7.758, 7.968, 1.792], [4.422, 5.989, 9.183], [9.033, 6.87, 7.045], [9.303, 9.987, 9.635], [8.758, 4.907, 0.667], [6.926, 5.048, 8.111], [2.844, 6.303, 0.95], [0.082, 2.458, 8.145], [5.601, 5.994, 2.453], [6.423, 9.667, 6.695], [10.798, 10.084, 3.049], [0.565, 10.668, 5.757], [4.136, 3.893, 7.328], [0.336, 1.866, 10.809], [5.278, 8.408, 0.663], [7.606, 2.963, 3.577], [6.311, 11.17, 0.227], [1.365, 10.934, 9.23], [1.803, 8.871, 0.328], [10.156, 4.378, 2.96], [3.841, 11.338, 10.392], [9.423, 7.377, 4.022], [10.269, 2.791, 5.168], [10.911, 1.171, 2.138], [2.978, 9.97, 3.74], [0.222, 6.54, 0.094], [7.958, 2.003, 0.48]]}}, "structure_relaxed_by_dft": {"cubic_cell_side_angstrom": 11.528, "positions_angstrom": {"Al": [[10.189, 11.125, 1.749], [2.993, 0.235, 8.888], [5.551, 0.133, 10.271], [9.089, 3.659, 4.182], [1.437, 7.36, 1.119], [6.06, 7.657, 2.111], [5.731, 9.204, 8.288], [0.718, 5.807, 9.986], [5.882, 6.476, 8.227], [7.48, 2.58, 10.406], [2.45, 4.584, 0.561], [7.183, 0.669, 1.362], [1.186, 2.81, 9.55], [9.484, 6.309, 5.427], [10.819, 6.696, 7.552], [6.574, 1.565, 4.046]], "La": [[4.416, 9.359, 5.499], [10.283, 0.63, 9.43], [4.465, 3.726, 9.723], [2.962, 6.052, 7.135], [6.202, 4.335, 6.001], [3.438, 6.756, 3.471], [6.642, 0.712, 7.12], [4.471, 10.466, 1.966], [0.699, 4.269, 4.222], [9.756, 6.652, 1.755], [10.66, 3.119, 0.964], [1.579, 11.508, 0.078], [0.04, 8.443, 4.653], [3.073, 2.077, 6.441], [7.538, 9.154, 11.106], [7.944, 9.444, 3.786], [1.727, 9.517, 7.414], [3.724, 7.838, 10.465], [3.668, 2.504, 2.689], [6.651, 4.129, 1.509], [8.695, 9.173, 7.579], [1.309, 0.034, 3.621], [8.44, 5.744, 9.9], [11.184, 8.694, 10.315], [9.704, 3.626, 7.419], [9.978, 0.37, 5.393]], "N": [[5.798, 1.138, 2.464], [11.298, 5.992, 5.88], [3.639, 11.49, 7.204], [5.584, 8.746, 3.528], [6.699, 7.862, 9.124], [2.798, 0.626, 1.898], [10.703, 5.602, 9.012], [1.799, 4.369, 10.346]], "O": [[7.606, 2.699, 6.8], [1.917, 2.168, 4.409], [9.093, 0.258, 7.446], [2.471, 7.87, 5.672], [6.326, 10.615, 9.135], [2.713, 1.97, 9.117], [10.862, 10.723, 0.172], [9.469, 9.638, 5.489], [2.957, 5.023, 4.721], [8.479, 4.913, 5.244], [1.406, 3.936, 1.85], [4.018, 8.768, 8.228], [5.163, 6.596, 6.58], [11.145, 8.447, 7.827], [5.263, 2.106, 5.171], [6.643, 4.093, 10.744], [1.667, 7.165, 9.228], [7.555, 0.307, 4.822], [0.981, 7.209, 2.804], [4.056, 3.781, 0.69], [8.427, 11.024, 1.859], [6.104, 1.697, 9.673], [8.997, 2.698, 9.574], [9.288, 7.615, 11.081], [7.766, 7.951, 1.794], [4.436, 6.008, 9.205], [9.06, 6.897, 7.052], [9.32, 10.016, 9.652], [8.779, 4.902, 0.666], [6.93, 5.07, 8.128], [2.851, 6.316, 0.94], [0.126, 2.488, 8.15], [5.602, 5.988, 2.486], [6.431, 9.678, 6.697], [10.803, 10.088, 3.037], [0.582, 10.67, 5.74], [4.127, 3.898, 7.351], [0.337, 1.889, 10.83], [5.279, 8.379, 0.664], [7.585, 2.992, 3.594], [6.301, 11.18, 0.223], [1.357, 10.963, 9.214], [1.839, 8.903, 0.346], [10.15, 4.401, 2.974], [3.847, 11.293, 10.384], [9.436, 7.366, 4.03], [10.272, 2.78, 5.16], [10.874, 1.178, 2.172], [2.968, 9.982, 3.75], [0.23, 6.581, 0.091], [7.953, 1.991, 0.487]]}}, "run_times": ["melt and quench on the learned potential PET-MAD-S 1.6 (with VASP's single points, to correct its pressure), 6 runs (96 to 103 atoms): 6,187 to 7,664 s each on 4 vCPUs (AMD EPYC).", "r²SCAN+rVV10 relaxation in VASP, 6 runs (96 to 103 atoms): 611 to 2,193 s each on 16 vCPUs (AMD EPYC, Intel Xeon).", "r²SCAN response to a field in VASP, 4 runs (101 to 103 atoms): 2,767 to 4,027 s each on 16 vCPUs (AMD EPYC).", "r²SCAN+rVV10 force constants in VASP, 4 runs (101 to 103 atoms): 968 to 1,202 s each on 16 vCPUs (AMD EPYC).", "r²SCAN+rVV10 elastic constants in VASP, with no result: 1,428 s on 16 vCPUs (AMD EPYC).", "HSE06 levels in VASP, 4 runs (101 to 103 atoms): 322 to 418 s each on 16 vCPUs (AMD EPYC, Intel Xeon).", "r²SCAN optical spectrum in VASP, 4 runs (101 to 103 atoms): 1,152 to 1,292 s each on 16 vCPUs (AMD EPYC).", "r²SCAN+rVV10 elastic constants in VASP, 5 runs (96 to 103 atoms): 1,588 to 3,467 s each on 16 vCPUs (AMD EPYC)."]}